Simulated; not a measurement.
{"formula": "BaZn", "space_group": "Pm-3m", "property": "plasma frequency and Fermi velocity", "method": {"name": "r²SCAN", "program": "The DFT code and BoltzTraP2 26.3.1", "known_error": "In our tests on 28 metals, its plasma frequencies missed the measured ones by 13% in the median and were mostly too high, most of all in the magnets Fe and FeSn, at 1.7 and 2.6 times the measured."}, "notes": ["BoltzTraP2 interpolated the bands from 140 irreducible k-points. The sums over the Fermi surface are at 300 K, without spin–orbit coupling. The plasma frequency is Drude's, unscreened. All electrons are taken to have one mean free path λ, which isn't calculated. Correlations that make electrons heavier are left out.", "The remaining notes are on the crystal's structure and ground state.", "A real form can lie above another if it is made at high pressure or temperature. DFT can also misrank two forms, as r²SCAN puts rutile above anatase, and hcp Co above bcc."], "caution": "The crystal's structure or ground state is in some doubt; see the notes after the results.", "values": {"plasma_frequency_eV": 4.94, "rms_fermi_velocity_1e5_m_per_s": 6.66, "resistivity_times_mean_free_path_1e-16_ohm_m2": 13.7}, "structure": {"cell": {"a": 4.08}, "sites": [["Ba", "1a", 0, 0, 0], ["Zn", "1b", 0.5, 0.5, 0.5]], "relaxed_in": "r²SCAN", "starting_structure": "a calculated one from the Materials Project"}, "ground_state": {"method": "r²SCAN", "program": "dft", "energy_above_hull_meV_per_atom": 31, "magnetic_order": "none"}, "notes_on_the_results": {"notes": ["The remaining notes are on the crystal's structure and ground state.", "Another structure of this formula, one built by analogy with a form of SrZn, in space group Pnma, lies 19 meV per atom below the crystal."]}, "run_times": {"this_property": ["r²SCAN single point with band energies, 3 runs (2 atoms, 686 k-points): from 6 s (bands at 55 k-points) to 11 s (bands at 320 k-points) on 4 vCPUs (AMD EPYC), summing to 25 s.", "BoltzTraP2, band interpolation and Boltzmann transport, 2 runs (2 atoms, 3 bands): 13 s (55 irreducible k-points) and 13 s (140 irreducible k-points) on 4 vCPUs (Intel Xeon).", "Together these used 3.4 vCPU-minutes."]}}